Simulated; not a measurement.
{"property": "core-level binding energies and their shifts (XPS)", "surface": "Ir(111), with a quarter layer of O in fcc hollows (2×2)", "species": "SiH3 (silyl radical), adsorbed whole. Its Si is bonded to 1 Ir of the surface.", "structure_from": "r²SCAN+rVV10 in our DFT code relaxed it, after a search with a learned potential. It's the lowest structure found in which the adsorbate stays whole, but the search also met a lower product of a reaction. In that functional it lies at -2.87 eV from the clean slab and the free adsorbate.", "series": ["Core levels after adsorption of SiHx on Ir(111), with a quarter layer of O in fcc hollows (2×2), changing the number of H"], "slab": "The slab was cut from the bulk crystal, with 4 atomic layers. The lowest 2 are held at the bulk's places. Here its cell has 64 Ir, 4 O, Si and 3 H in all, on 1.02 nm², which makes 0.98 of the added species per nm².", "definition": "A binding energy is the energy that takes one electron out of that atom's core shell, with the other electrons relaxed and the nuclei held, as in the main line of an X-ray photoelectron spectrum (XPS). It counts from the Fermi level. For a shift from a gas, the clean face's work function is added. A shift is this line less the other, so that a positive one is a higher binding energy. Its initial-state part is the change in the depth of the shell's Kohn–Sham level without a hole, and its final-state part is the rest, which is negative where the hole is better screened. Satellites, multiplets and vibrations are left out.", "method": "Plane-wave PAW DFT in VASP 6.6.1, in r²SCAN, RPBE and PBEsol, all on that one structure, with a cutoff of 450 eV, real-space projectors, Gaussian smearing of 0.15 eV, a shifted 3×3 mesh, and the Coulomb kernel cut off across the vacuum. The PAW files are Ir, O, Si_GW and H. Each energy is the difference of two self-consistent total energies, with and without the hole (ΔSCF). The hole is spherical and has no spin, and the rest of the core is frozen. The runs have no spin. The electron goes to the Fermi level. Our own classical correction, for a charge and its mirror image with the calculated dipole, takes out the repulsion of the hole's periodic images. Charges are Bader's, from critic2, and count the hole's own. They're only a rough guide to a shift, since a hole makes its atom's basin swell, and the border between two atoms of one element moves easily. So a species' gain of Bader electrons overstates what the hole draws from the slab, most of all where its atom is bonded to the surface. A bond here is a distance within about 0.4 Å of the sum of two covalent radii.", "scale": "The calculation gives only differences, so each functional is made to match one measured line of each element, which no shift depends on: Si 2p3/2 at 107.1 eV in SiH4 gas (our estimate from the 107.3 eV that Ozaki et al., 2016 give for Si 2p, which we take for the doublet's centre); Ir 4f7/2 at 60.8 eV from the Fermi level in iridium (as given by the X-Ray Data Booklet).", "known_errors": "Our lab check was on faces of metals, clean and with atoms or small molecules. r²SCAN missed 19 measured shifts of the substrate's own top atoms by 0.07 eV on average, or 20% of their mean size (RPBE by 0.06 eV and PBEsol by 0.06 eV), and by 0.1 at most, and had the right sign in 15 of the 15 of 0.2 eV or more. It missed 34 binding energies by 0.20 eV on average, or 0.05% (RPBE by 0.26 eV and PBEsol by 0.27 eV), and by 0.7 at most. In a change of those from one species or surface to another it missed by 0.29 eV, or 23% of the changes' mean size. That met our own marks. It had no case like this one, with such a species on this sort of substrate, so these values' errors may be larger. On the molecules by which we chose the PAW files, r²SCAN's shifts differed on average from those of all-electron PySCF, whose whole core relaxes, by 0.18 eV for Si (7%; 6 molecules; 0.11 eV in the final-state part alone). No all-electron calculation has tested the frozen core of Ir. In tests on Al, Cu or Ru, a line moved by 0.02 eV on average and 0.07 at most with the holes twice as far apart, at the same coverage (6 holes, in PBEsol); by 0.01 eV on average and 0.02 at most with a finer k-mesh (6 holes, in PBEsol); by 0.04 eV on average and 0.14 at most with a cutoff of 600 eV and exact projectors (6 holes, in r²SCAN). At the top of a tall species the holes' distance moved one by 0.11 eV. No thicker slab of a metal was tested. No shift of a surface species from a free molecule was checked against measurements, and such a one also has the error of the face's vacuum level. The lines are for this coverage, and include the field of the species in the other cells. In three PBEsol tests outside metals, a quarter of the coverage moved a line by 0.14 to 0.37 eV, or 14 to 27% of the species' change to the vacuum level. A line also depends on its structure: bonds 0.02 Å shorter moved one molecule's Hf 4f by 0.22 eV.", "substrate": {"about": "Its own lines are of a hole in a supercell of 64 atoms of the bulk crystal, at the slab's calculated lattice. The scales' crystals have lattices of their own, so even a pure metal's line can differ a little from the one that sets its scale.", "binding_energy_eV": {"Ir 4f7/2": {"r²SCAN": 60.81, "RPBE": 60.81, "PBEsol": 60.81}}, "clean_face's_work_function_eV": {"r²SCAN": 5.71, "RPBE": 5.47, "PBEsol": 5.73}, "work_function_with_the_species_in_r²SCAN_eV": 5.82}, "lines": [{"line": "Si 2p3/2", "atom": "Si1", "which_is": "Si in SiH3, bonded to 3 H, and to Ir of the surface", "atoms_like_it_with_itself": 1, "bond_lengths_ang": {"H": [1.49, 1.49, 1.49], "surface Ir": [2.39]}, "height_over_the_clean_face's_outermost_heavy_atom_ang": 1.2, "binding_energy_eV": {"r²SCAN": 98.63, "RPBE": 98.77, "PBEsol": 98.74}, "shifts": [{"from": "free SiH4's Si bonded to 4 H", "eV": {"r²SCAN": -2.76, "RPBE": -2.86, "PBEsol": -2.62}, "initial-state_part_in_r²SCAN_eV": 0.37, "final-state_part_in_r²SCAN_eV": -3.13}], "in_r²SCAN": {"bader_charge_without_and_with_the_hole_e": [2.38, 1.25], "species'_gain_of_bader_electrons_with_the_hole": 1.06, "correction_for_the_hole's_images_already_included_eV": -0.05}}, {"line": "Ir 4f7/2", "atom": "Ir2", "which_is": "surface Ir bonded to 9 Ir, and to Si of the species", "atoms_like_it_with_itself": 1, "bond_lengths_ang": {"Ir": "2.71 to 2.75", "species Si": [2.39]}, "height_over_the_clean_face's_outermost_heavy_atom_ang": -1.2, "binding_energy_eV": {"r²SCAN": 60.22, "RPBE": 60.24, "PBEsol": 60.23}, "shifts": [{"from": "the substrate's own line", "eV": {"r²SCAN": -0.59, "RPBE": -0.57, "PBEsol": -0.58}, "initial-state_part_in_r²SCAN_eV": -0.8, "final-state_part_in_r²SCAN_eV": 0.21}], "in_r²SCAN": {"bader_charge_without_and_with_the_hole_e": [-0.53, -0.65], "correction_for_the_hole's_images_already_included_eV": 0.0}}], "agreement_of_the_functionals": {"shifts_whose_sign_they_agree_on": 2, "shifts_whose_sign_they_disagree_on": 0, "their_mean_span": "0.13 eV, or 8% of the shifts' mean size"}, "clean_face's_top_atoms'_binding_energies_in_r²SCAN_eV": ["Ir bonded to O and 9 Ir, 1.2 Å deep: 60.71", "Ir bonded to 9 Ir, 1.3 Å deep: 60.08", "Ir bonded to 12 Ir, 3.4 Å deep: 60.88"], "structure": {"about": "In Å, with z along the outward normal. The atoms with lines are numbered, and the rest of the species and the slab's nearest atoms follow.", "cell_ang": [[10.844, 0.0, 0.0], [-5.422, 9.391, 0.0], [0.0, 0.0, 20.0]], "atoms": ["Si1 0.00 0.00 0.00", "Ir2 0.02 -0.01 -2.39", "H -1.19 -0.72 0.53", "H -0.04 1.39 0.53", "H 1.22 -0.66 0.54", "Ir 1.44 -2.33 -2.42", "Ir 2.74 -0.08 -2.42", "Ir -1.40 -2.33 -2.43", "Ir -2.69 -0.08 -2.42", "Ir -1.28 2.37 -2.42", "Ir 1.32 2.37 -2.43", "Ir 0.03 -1.57 -4.66", "Ir -1.32 0.76 -4.66", "Ir 1.37 0.76 -4.66", "O -2.70 1.56 -1.22", "O 2.74 1.56 -1.22", "O 0.02 -3.15 -1.22"]}, "run_times": ["the ground state of a slab in VASP, in PBEsol and then RPBE and then r²SCAN (72 atoms): 2,158 s on 16 vCPUs (AMD EPYC).", "a core hole of a slab in VASP, in PBEsol and then RPBE and then r²SCAN, 2 runs (72 atoms): 1,653 to 2,198 s each on 16 vCPUs (Intel Xeon)."]}